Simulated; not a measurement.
{"formula": "LiBaYBr6", "space_group": "P-31c", "property": "band gap", "method": {"name": "HSE06, without phonons or spin–orbit coupling, but for the values that name the coupling", "program": "dft"}, "notes": ["HSE06's band edges were sought on its k-mesh, at points where the ground state's bands lie at or near their edges, and where its own levels pointed to a narrower gap. So a place that symmetry doesn't fix is usually taken from those bands, and is only rough.", "The change that spin–orbit coupling makes to the gap is from HSE06 made self-consistent with it.", "Coordinates of k are in the reciprocal axes of the conventional cell."], "values": {"band_gap_eV": 5.6, "gap_type": "indirect", "valence_top_at": "near k = (0.22, 0.11, 0)", "conduction_bottom_at": "near k = (0.29, 0.26, 0.1)", "least_direct_gap_eV": 5.63, "least_direct_gap_at": "M", "band_gap_with_spin_orbit_eV": 5.45, "valence_top_with_spin_orbit_at": "Γ", "conduction_bottom_with_spin_orbit_at": "near k = (0.29, 0.29, 0.17)", "least_direct_gap_with_spin_orbit_eV": 5.57}, "structure": {"cell": {"a": 7.122, "c": 13.748}, "sites": [["Li", "2c", "1/3", "2/3", 0.25], ["Ba", "2b", 0, 0, 0], ["Y", "2d", "2/3", "1/3", 0.25], ["Br", "12i", 0.006, 0.3712, 0.1344]], "relaxed_in": "r²SCAN+rVV10", "starting_structure": "a calculated one from the Alexandria database"}, "ground_state": {"method": "r²SCAN+rVV10", "program": "dft", "energy_above_hull_meV_per_atom": 38, "band_gap_eV": 4.82, "magnetic_order": "none"}, "notes_on_the_results": {"notes": ["At their nearest, the two edges' k-points lie 0.20 Å⁻¹ apart."], "on_the_method": {"known_error": "In our tests on ten ionic halides to which it gave 4 to 6 eV, HSE06 was 1.1 to 2.6 eV narrower than the measured band gap."}}, "run_times": {"this_property": ["HSE06 single point with band energies (18 atoms, 12 k-points, bands at 4 k-points): 44 s on 16 vCPUs (Intel Xeon).", "r²SCAN+SOC single point with band energies (18 atoms, 12 k-points, with a search for the band edges over many further k-points): 16 s on 16 vCPUs (Intel Xeon).", "HSE06+SOC single point with band energies (18 atoms, 12 k-points, bands at 3 k-points): 3.0 min on 32 vCPUs (Intel Xeon).", "r²SCAN single point, 2 runs (18 atoms): 8 s (32 k-points) and 11 s (75 k-points) on 4 vCPUs (Intel Xeon).", "r²SCAN single point with band energies, 4 runs (18 atoms, 32 k-points): from 6 s to 14 s (both of those: bands at 21 k-points) on 16 vCPUs (Intel Xeon), summing to 38 s.", "Together these used 2.0 vCPU-hours."]}}